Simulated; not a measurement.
{"material": "amorphous Hf₀.₉Sc₀.₁O₁.₉₅ on AlGaAs₂", "family": "amorphous insulators on silicon, germanium and other cubic channels", "design": {"channel": "AlGaAs2", "host": "Hf", "guest": "Sc", "share": 0.1, "nitrogen": 0}, "what": "one periodic stack of amorphous Hf₀.₉Sc₀.₁O₁.₉₅ and AlGaAs₂(001), with two interfaces", "formula": "Al24Ga24Hf39Sc4As40O96", "method": "A stack is periodic, with two abrupt interfaces on AlGaAs₂(001), and has no native oxide, interlayer, hydrogen or fixed charge. Both of the channel's faces end in Al and Ga. The insulator has just enough extra anions to take the electrons of the faces' cut bonds. The channel is an unstrained, ordered cell of eight atoms, and not a random alloy. The insulator was melted and quenched between the faces by the learned potential PET-MAD, with every mass set to 25 u, under restraints that keep the channel whole, its back bonds free of anions, the anions apart and the film unpolarised. Then r²SCAN relaxed it for up to about eight steps at one k-point, with the channel's inner planes held, and lined up the two sides by the potentials at their atoms. The insulator's edges are medians over 6 cells of the glass alone, which PET-MAD quenched and r²SCAN relaxed. They are from PBE0 with 1/ε∞ of exact exchange, in one snapshot of PET-MAD's zero-point and 300 K vibrations. The channel's edges are HSE06's at r²SCAN's lattice, with the valence edge raised as spin–orbit coupling raises r²SCAN's. The code is our DFT code, but for the channel's lattice and spin–orbit shift and the glass's ε∞, which are VASP's.", "check_against_measurements": {"summary": "This method failed its check, against internal photoemission from one group on 12 channels and photoemission from seven groups on silicon. Between channels, a change in the insulator's conduction edge over the channel's valence edge was 0.68 eV off (root mean square), where 0.5 was allowed and predicting no change gives 0.70. A change of insulator was 0.69 eV off for electrons, against 0.64, and 0.87 for holes, against 0.92. Without silica, both were about twice as far off as predicting no change. Against internal photoemission, the conduction edges of insulators other than silica lay 0.5 eV too low on silicon, on average, and 0.5 eV too high on germanium. Barriers for holes were 0.7 eV too high on average, and Al₂O₃'s and HfO₂'s on silicon 0.9 to 2.3 eV too high. Nine of the alloy channels weren't compared, SiGe among them. The channel's gap, which the barrier for electrons subtracts, is unchecked, as are the density, the permittivity and the bonds.", "properties": {}}, "caveats": ["The potential feels no long-range field, and it sets where the ions near the interface end up, and so the interface's dipole. Melting eight pairs again in r²SCAN moved their mean barriers by up to 0.7 eV, and the standard errors leave that out.", "A stack has a gap if r²SCAN gives it over 0.3 eV at its one k-point. The others are averaged in, and the mean is unsound if they are the majority.", "By our own rule, a cell is partly crystallised if its cations' strongest Bragg peak is over half a perfect crystal's. Glassy ones have 0.15 to 0.4 of it, and some lie between.", "The hybrid's gaps of these glasses can miss those of real films by about 2 eV either way. Silica's is 9.9 eV against a measured 8.9 (Afanas'ev and Stesmans, 2000)."], "this_stack": {"electron_barrier_ev": 1.071, "hole_barrier_ev": 3.252, "r2scan_gap_at_one_k_point_ev": 2.055}, "mean_of_all_stacks": {"electron_barrier_ev": 1.305, "hole_barrier_ev": 3.021, "percent_with_a_gap": 100.0}, "partly_crystallised": false, "strongest_bragg_peak_of_the_cations": 0.261, "mean_atom_of_the_channel_faces": {"bonds_to_insulator_anions": 2.125, "bonds_to_insulator_cations": 0.062, "bonds_along_the_face": 0.0, "share_with_under_four_bonds": 0.0}, "largest_force_left_ev_angstrom": 0.029, "quench_ps": 13.8, "structure_from_learned_potential": {"lattice_angstrom": [[11.347, 0.0, 0.0], [0.0, 11.347, 0.0], [0.0, 0.0, 30.05]], "sites_fractional": [["Al", 0.0421, 0.0352, 0.469], ["Ga", 0.2484, 0.2437, 0.4683], ["Al", 0.9573, 0.4801, 0.4934], ["Ga", 0.258, 0.7647, 0.4681], ["Al", 0.4689, 0.9702, 0.4835], ["Ga", 0.7659, 0.2728, 0.4661], ["Al", 0.5462, 0.5262, 0.4813], ["Ga", 0.7374, 0.7408, 0.4617], ["As", 0.1167, 0.3879, 0.4338], ["As", 0.3836, 0.1194, 0.4257], ["As", 0.1271, 0.8819, 0.4218], ["As", 0.389, 0.6237, 0.4307], ["As", 0.6219, 0.3838, 0.4241], ["As", 0.8827, 0.1284, 0.4252], ["As", 0.6179, 0.8882, 0.4247], ["As", 0.8862, 0.6176, 0.4291], ["Al", 0.0064, 0.2592, 0.3796], ["Ga", 0.2561, 0.0042, 0.3764], ["Al", 0.0007, 0.7498, 0.3786], ["Ga", 0.2516, 0.5027, 0.383], ["Al", 0.4999, 0.2504, 0.378], ["Ga", 0.752, 0.0024, 0.3782], ["Al", 0.5017, 0.7514, 0.3788], ["Ga", 0.7553, 0.5035, 0.3779], ["As", 0.1246, 0.125, 0.3304], ["As", 0.3754, 0.375, 0.3304], ["As", 0.1246, 0.625, 0.3304], ["As", 0.3754, 0.875, 0.3304], ["As", 0.6246, 0.125, 0.3304], ["As", 0.8754, 0.375, 0.3304], ["As", 0.6246, 0.625, 0.3304], ["As", 0.8754, 0.875, 0.3304], ["Al", 0.0, 0.0, 0.2832], ["Ga", 0.25, 0.25, 0.2832], ["Al", 0.0, 0.5, 0.2832], ["Ga", 0.25, 0.75, 0.2832], ["Al", 0.5, 0.0, 0.2832], ["Ga", 0.75, 0.25, 0.2832], ["Al", 0.5, 0.5, 0.2832], ["Ga", 0.75, 0.75, 0.2832], ["As", 0.1246, 0.375, 0.236], ["As", 0.3754, 0.125, 0.236], ["As", 0.1246, 0.875, 0.236], ["As", 0.3754, 0.625, 0.236], ["As", 0.6246, 0.375, 0.236], ["As", 0.8754, 0.125, 0.236], ["As", 0.6246, 0.875, 0.236], ["As", 0.8754, 0.625, 0.236], ["Al", 0.0, 0.25, 0.1888], ["Ga", 0.25, 0.0, 0.1888], ["Al", 0.0, 0.75, 0.1888], ["Ga", 0.25, 0.5, 0.1888], ["Al", 0.5, 0.25, 0.1888], ["Ga", 0.75, 0.0, 0.1888], ["Al", 0.5, 0.75, 0.1888], ["Ga", 0.75, 0.5, 0.1888], ["As", 0.1246, 0.125, 0.1416], ["As", 0.3754, 0.375, 0.1416], ["As", 0.1246, 0.625, 0.1416], ["As", 0.3754, 0.875, 0.1416], ["As", 0.6246, 0.125, 0.1416], ["As", 0.8754, 0.375, 0.1416], ["As", 0.6246, 0.625, 0.1416], ["As", 0.8754, 0.875, 0.1416], ["Al", 0.9977, 0.0062, 0.0955], ["Ga", 0.2502, 0.2503, 0.0936], ["Al", 0.9989, 0.5026, 0.0946], ["Ga", 0.2521, 0.7456, 0.0947], ["Al", 0.5018, 0.0018, 0.0928], ["Ga", 0.7503, 0.2472, 0.0915], ["Al", 0.5017, 0.5008, 0.0934], ["Ga", 0.7481, 0.7456, 0.0919], ["As", 0.1298, 0.3855, 0.0479], ["As", 0.3813, 0.1333, 0.0439], ["As", 0.1186, 0.8777, 0.0522], ["As", 0.3933, 0.6411, 0.0493], ["As", 0.6219, 0.3699, 0.0419], ["As", 0.8884, 0.1308, 0.0423], ["As", 0.6276, 0.8786, 0.0446], ["As", 0.8765, 0.6194, 0.0437], ["Al", 0.9987, 0.2834, 0.9969], ["Ga", 0.2571, 0.9879, 0.0078], ["Al", 0.984, 0.7748, 0.0019], ["Ga", 0.2817, 0.5015, 0.0078], ["Al", 0.4731, 0.2775, 0.99], ["Ga", 0.7858, 0.9705, 0.0019], ["Al", 0.4952, 0.7938, 0.9877], ["Ga", 0.7693, 0.4745, 0.9964], ["O", 0.8817, 0.3638, 0.9709], ["Hf", 0.8808, 0.535, 0.6101], ["O", 0.1533, 0.2267, 0.6048], ["Hf", 0.8429, 0.7756, 0.7014], ["O", 0.7816, 0.3867, 0.5909], ["Hf", 0.1352, 0.6571, 0.9103], ["O", 0.5797, 0.8668, 0.8319], ["Hf", 0.6168, 0.4784, 0.5894], ["O", 0.5533, 0.3189, 0.8333], ["O", 0.6999, 0.739, 0.9047], ["O", 0.5071, 0.6897, 0.7543], ["Hf", 0.5768, 0.2461, 0.7671], ["Hf", 0.1281, 0.8568, 0.6348], ["O", 0.3476, 0.2974, 0.5119], ["Hf", 0.1408, 0.6298, 0.5663], ["Hf", 0.5933, 0.5919, 0.9117], ["Hf", 0.5128, 0.243, 0.6579], ["O", 0.9478, 0.5812, 0.9117], ["O", 0.012, 0.0444, 0.9117], ["Hf", 0.8421, 0.0078, 0.7664], ["O", 0.2663, 0.0437, 0.7643], ["O", 0.8075, 0.6622, 0.825], ["Sc", 0.5943, 0.619, 0.6933], ["O", 0.2615, 0.5164, 0.5879], ["Hf", 0.6358, 0.7593, 0.5561], ["Sc", 0.314, 0.333, 0.7272], ["O", 0.4843, 0.1221, 0.8039], ["Hf", 0.1128, 0.3115, 0.6586], ["Hf", 0.3785, 0.9086, 0.5651], ["O", 0.9697, 0.0818, 0.7296], ["O", 0.7357, 0.6151, 0.584], ["O", 0.8313, 0.8969, 0.8692], ["Hf", 0.0981, 0.1064, 0.5636], ["O", 0.7726, 0.381, 0.7696], ["O", 0.5002, 0.0652, 0.6562], ["O", 0.9604, 0.6953, 0.7443], ["O", 0.4398, 0.9285, 0.7358], ["O", 0.2605, 0.9002, 0.6802], ["O", 0.917, 0.4386, 0.8359], ["O", 0.0815, 0.7342, 0.9616], ["Hf", 0.4683, 0.1763, 0.8667], ["O", 0.8226, 0.2752, 0.8848], ["Hf", 0.3036, 0.4231, 0.9091], ["O", 0.1297, 0.4715, 0.8867], ["O", 0.9853, 0.5396, 0.5486], ["O", 0.9175, 0.0929, 0.8198], ["O", 0.5788, 0.6051, 0.8383], ["O", 0.0113, 0.9033, 0.7873], ["Hf", 0.378, 0.6173, 0.616], ["Hf", 0.3442, 0.9032, 0.9194], ["O", 0.1902, 0.69, 0.7293], ["O", 0.7345, 0.6261, 0.7422], ["Sc", 0.3908, 0.9603, 0.8016], ["O", 0.2257, 0.2856, 0.7853], ["Hf", 0.1436, 0.1513, 0.902], ["O", 0.1724, 0.6752, 0.5067], ["O", 0.7943, 0.7977, 0.5178], ["O", 0.2398, 0.0343, 0.9456], ["Hf", 0.3502, 0.7719, 0.7267], ["O", 0.3545, 0.8637, 0.9863], ["O", 0.1854, 0.1806, 0.7057], ["O", 0.7447, 0.4878, 0.663], ["O", 0.4704, 0.4053, 0.7587], ["O", 0.9937, 0.9778, 0.5198], ["O", 0.3913, 0.0138, 0.8698], ["O", 0.0278, 0.7736, 0.5815], ["O", 0.6323, 0.648, 0.4964], ["Hf", 0.4696, 0.4738, 0.8209], ["O", 0.0708, 0.5723, 0.8001], ["O", 0.2986, 0.757, 0.583], ["O", 0.4455, 0.1921, 0.7255], ["O", 0.9079, 0.6593, 0.6568], ["Hf", 0.1225, 0.4057, 0.819], ["O", 0.4524, 0.0715, 0.5338], ["O", 0.2801, 0.8114, 0.7917], ["O", 0.1424, 0.1338, 0.4974], ["Hf", 0.6414, 0.9426, 0.6441], ["O", 0.735, 0.1533, 0.7782], ["Sc", 0.0731, 0.5832, 0.6903], ["O", 0.3312, 0.8926, 0.4991], ["O", 0.1558, 0.6813, 0.6409], ["O", 0.5139, 0.6309, 0.5743], ["Hf", 0.9041, 0.876, 0.5593], ["O", 0.2992, 0.4674, 0.8354], ["Hf", 0.8133, 0.364, 0.7002], ["Hf", 0.7092, 0.1902, 0.9246], ["Hf", 0.7789, 0.2212, 0.5722], ["Hf", 0.9598, 0.397, 0.9048], ["O", 0.7553, 0.1032, 0.6245], ["Hf", 0.8626, 0.2682, 0.8151], ["Hf", 0.0003, 0.9592, 0.8549], ["O", 0.515, 0.4942, 0.6433], ["O", 0.3618, 0.3758, 0.9743], ["Hf", 0.656, 0.9154, 0.8894], ["O", 0.999, 0.9976, 0.609], ["O", 0.3115, 0.2485, 0.8909], ["O", 0.4651, 0.4717, 0.8936], ["O", 0.0528, 0.2781, 0.8625], ["O", 0.2436, 0.5542, 0.95], ["O", 0.7666, 0.8493, 0.7655], ["O", 0.6343, 0.1004, 0.8762], ["Hf", 0.6473, 0.731, 0.793], ["O", 0.7798, 0.9742, 0.6956], ["O", 0.5227, 0.8845, 0.9333], ["Hf", 0.866, 0.7173, 0.8819], ["O", 0.5659, 0.2789, 0.5938], ["O", 0.1864, 0.4349, 0.701], ["O", 0.6695, 0.7771, 0.6751], ["O", 0.5196, 0.863, 0.6061], ["O", 0.3517, 0.2944, 0.6607], ["O", 0.4219, 0.683, 0.6761], ["O", 0.0767, 0.2789, 0.9459], ["Hf", 0.8833, 0.5467, 0.7779], ["Hf", 0.1058, 0.7481, 0.7843], ["O", 0.0379, 0.7723, 0.862], ["O", 0.6481, 0.2788, 0.7016], ["O", 0.1451, 0.0684, 0.8399], ["O", 0.71, 0.4929, 0.9393], ["O", 0.8726, 0.8533, 0.9782], ["O", 0.5411, 0.2315, 0.9389], ["O", 0.538, 0.8695, 0.5223], ["O", 0.7327, 0.0329, 0.9473], ["O", 0.0251, 0.4573, 0.6369], ["O", 0.6791, 0.202, 0.5164], ["O", 0.5122, 0.6603, 0.9604], ["O", 0.8557, 0.3699, 0.5004], ["O", 0.9855, 0.8807, 0.6776], ["O", 0.9385, 0.184, 0.5615], ["Hf", 0.9111, 0.0616, 0.6638], ["Hf", 0.4994, 0.2444, 0.5312], ["O", 0.2681, 0.7661, 0.8945], ["Hf", 0.3376, 0.0532, 0.7032], ["O", 0.2221, 0.9794, 0.5893], ["O", 0.5517, 0.4299, 0.5283], ["O", 0.0073, 0.29, 0.7781], ["Hf", 0.1158, 0.1401, 0.7722], ["O", 0.7509, 0.8786, 0.596], ["O", 0.942, 0.4717, 0.7215], ["O", 0.9347, 0.247, 0.6693]]}, "structure_after_r2scan": {"lattice_angstrom": [[11.347, 0.0, 0.0], [0.0, 11.347, 0.0], [0.0, 0.0, 30.05]], "sites_fractional": [["Al", 0.0353, 0.0287, 0.4684], ["Ga", 0.2425, 0.2374, 0.4677], ["Al", 0.9558, 0.475, 0.4913], ["Ga", 0.2537, 0.7581, 0.4685], ["Al", 0.4658, 0.9628, 0.4835], ["Ga", 0.7614, 0.2661, 0.4647], ["Al", 0.5419, 0.5216, 0.4801], ["Ga", 0.7346, 0.7362, 0.4622], ["As", 0.1153, 0.3843, 0.4334], ["As", 0.3804, 0.1142, 0.426], ["As", 0.1241, 0.8763, 0.4222], ["As", 0.3863, 0.6213, 0.4304], ["As", 0.6192, 0.3801, 0.4234], ["As", 0.879, 0.1234, 0.4244], ["As", 0.6171, 0.8846, 0.4253], ["As", 0.8834, 0.6156, 0.4289], ["Al", 0.0038, 0.2565, 0.3796], ["Ga", 0.2522, 0.9996, 0.3764], ["Al", 0.9975, 0.747, 0.3783], ["Ga", 0.2498, 0.5001, 0.3826], ["Al", 0.4967, 0.247, 0.378], ["Ga", 0.7493, 0.9995, 0.3776], ["Al", 0.5, 0.7496, 0.3789], ["Ga", 0.7531, 0.5013, 0.3778], ["As", 0.1246, 0.125, 0.3304], ["As", 0.3754, 0.375, 0.3304], ["As", 0.1246, 0.625, 0.3304], ["As", 0.3754, 0.875, 0.3304], ["As", 0.6246, 0.125, 0.3304], ["As", 0.8754, 0.375, 0.3304], ["As", 0.6246, 0.625, 0.3304], ["As", 0.8754, 0.875, 0.3304], ["Al", 0.0, 0.0, 0.2832], ["Ga", 0.25, 0.25, 0.2832], ["Al", 0.0, 0.5, 0.2832], ["Ga", 0.25, 0.75, 0.2832], ["Al", 0.5, 0.0, 0.2832], ["Ga", 0.75, 0.25, 0.2832], ["Al", 0.5, 0.5, 0.2832], ["Ga", 0.75, 0.75, 0.2832], ["As", 0.1246, 0.375, 0.236], ["As", 0.3754, 0.125, 0.236], ["As", 0.1246, 0.875, 0.236], ["As", 0.3754, 0.625, 0.236], ["As", 0.6246, 0.375, 0.236], ["As", 0.8754, 0.125, 0.236], ["As", 0.6246, 0.875, 0.236], ["As", 0.8754, 0.625, 0.236], ["Al", 0.0, 0.25, 0.1888], ["Ga", 0.25, 0.0, 0.1888], ["Al", 0.0, 0.75, 0.1888], ["Ga", 0.25, 0.5, 0.1888], ["Al", 0.5, 0.25, 0.1888], ["Ga", 0.75, 0.0, 0.1888], ["Al", 0.5, 0.75, 0.1888], ["Ga", 0.75, 0.5, 0.1888], ["As", 0.1246, 0.125, 0.1416], ["As", 0.3754, 0.375, 0.1416], ["As", 0.1246, 0.625, 0.1416], ["As", 0.3754, 0.875, 0.1416], ["As", 0.6246, 0.125, 0.1416], ["As", 0.8754, 0.375, 0.1416], ["As", 0.6246, 0.625, 0.1416], ["As", 0.8754, 0.875, 0.1416], ["Al", 0.997, 0.006, 0.0951], ["Ga", 0.25, 0.2502, 0.0942], ["Al", 0.9979, 0.5027, 0.0943], ["Ga", 0.2505, 0.7473, 0.0951], ["Al", 0.5012, 0.0012, 0.0927], ["Ga", 0.7491, 0.2475, 0.0918], ["Al", 0.5013, 0.5004, 0.0932], ["Ga", 0.7476, 0.746, 0.0922], ["As", 0.1281, 0.3825, 0.0479], ["As", 0.3777, 0.1313, 0.0437], ["As", 0.1153, 0.8747, 0.0511], ["As", 0.3893, 0.6399, 0.0488], ["As", 0.6185, 0.367, 0.0409], ["As", 0.8839, 0.1299, 0.0417], ["As", 0.6223, 0.874, 0.0442], ["As", 0.8736, 0.6191, 0.0433], ["Al", 0.996, 0.281, 0.9973], ["Ga", 0.2523, 0.9873, 0.0072], ["Al", 0.9783, 0.7744, 0.0008], ["Ga", 0.2768, 0.4994, 0.0075], ["Al", 0.4665, 0.2744, 0.9899], ["Ga", 0.7795, 0.968, 0.002], ["Al", 0.4856, 0.7859, 0.9886], ["Ga", 0.7661, 0.4737, 0.9961], ["O", 0.8829, 0.3676, 0.972], ["Hf", 0.8739, 0.5214, 0.6104], ["O", 0.1487, 0.2238, 0.6015], ["Hf", 0.8344, 0.767, 0.701], ["O", 0.7734, 0.3823, 0.5831], ["Hf", 0.1293, 0.6533, 0.9099], ["O", 0.5745, 0.8632, 0.8322], ["Hf", 0.6104, 0.4732, 0.5875], ["O", 0.5421, 0.3138, 0.8329], ["O", 0.692, 0.7323, 0.9043], ["O", 0.4963, 0.6873, 0.7553], ["Hf", 0.5694, 0.242, 0.7673], ["Hf", 0.1235, 0.8492, 0.6338], ["O", 0.3412, 0.2888, 0.5118], ["Hf", 0.1337, 0.6203, 0.5666], ["Hf", 0.5853, 0.5854, 0.9116], ["Hf", 0.5065, 0.2406, 0.6583], ["O", 0.943, 0.5764, 0.9116], ["O", 0.011, 0.0326, 0.9118], ["Hf", 0.8333, 0.001, 0.7665], ["O", 0.2625, 0.0398, 0.7644], ["O", 0.799, 0.6561, 0.8254], ["Sc", 0.5772, 0.6183, 0.6961], ["O", 0.2588, 0.5111, 0.5891], ["Hf", 0.6318, 0.7531, 0.5566], ["Sc", 0.3085, 0.331, 0.7276], ["O", 0.4774, 0.1165, 0.8035], ["Hf", 0.1151, 0.3068, 0.6564], ["Hf", 0.373, 0.9035, 0.5648], ["O", 0.9613, 0.0746, 0.7294], ["O", 0.7295, 0.6089, 0.5854], ["O", 0.8257, 0.8891, 0.8709], ["Hf", 0.0916, 0.1003, 0.5625], ["O", 0.765, 0.3758, 0.7715], ["O", 0.493, 0.0621, 0.6556], ["O", 0.9491, 0.6888, 0.7447], ["O", 0.4335, 0.9226, 0.7356], ["O", 0.253, 0.8945, 0.6805], ["O", 0.9105, 0.4325, 0.836], ["O", 0.0719, 0.7392, 0.9581], ["Hf", 0.46, 0.1701, 0.8666], ["O", 0.8125, 0.2719, 0.8865], ["Hf", 0.2953, 0.4173, 0.9095], ["O", 0.1223, 0.4643, 0.8863], ["O", 0.9817, 0.5305, 0.5472], ["O", 0.8962, 0.0818, 0.8227], ["O", 0.5703, 0.6003, 0.8384], ["O", 0.0004, 0.8989, 0.7864], ["Hf", 0.3736, 0.6139, 0.6158], ["Hf", 0.3379, 0.8978, 0.9199], ["O", 0.1786, 0.6849, 0.7294], ["O", 0.7226, 0.6184, 0.7419], ["Sc", 0.3858, 0.9544, 0.802], ["O", 0.2153, 0.2815, 0.7837], ["Hf", 0.1362, 0.1461, 0.9012], ["O", 0.173, 0.6659, 0.5077], ["O", 0.7894, 0.7928, 0.5185], ["O", 0.2368, 0.0331, 0.9446], ["Hf", 0.3373, 0.7682, 0.7273], ["O", 0.3473, 0.8604, 0.9864], ["O", 0.1813, 0.173, 0.704], ["O", 0.7584, 0.4564, 0.6598], ["O", 0.4629, 0.4032, 0.7583], ["O", 0.9878, 0.9691, 0.5189], ["O", 0.3827, 0.0084, 0.8693], ["O", 0.0245, 0.768, 0.58], ["O", 0.6305, 0.6409, 0.4961], ["Hf", 0.46, 0.4696, 0.8212], ["O", 0.0617, 0.5642, 0.7989], ["O", 0.2919, 0.7534, 0.5847], ["O", 0.4377, 0.1893, 0.725], ["O", 0.8971, 0.6485, 0.6573], ["Hf", 0.1123, 0.3999, 0.8193], ["O", 0.4481, 0.0646, 0.5337], ["O", 0.2681, 0.8089, 0.7913], ["O", 0.1353, 0.1277, 0.4963], ["Hf", 0.6343, 0.9366, 0.6446], ["O", 0.728, 0.15, 0.7761], ["Sc", 0.0652, 0.5756, 0.6906], ["O", 0.327, 0.8862, 0.4989], ["O", 0.1457, 0.6746, 0.6408], ["O", 0.5067, 0.6249, 0.5725], ["Hf", 0.899, 0.8714, 0.56], ["O", 0.2896, 0.4623, 0.8342], ["Hf", 0.8152, 0.3458, 0.7028], ["Hf", 0.6979, 0.1846, 0.9249], ["Hf", 0.7702, 0.2131, 0.5716], ["Hf", 0.9518, 0.3929, 0.9056], ["O", 0.7491, 0.0985, 0.6253], ["Hf", 0.8537, 0.26, 0.8172], ["Hf", 0.992, 0.9529, 0.8546], ["O", 0.517, 0.4941, 0.6438], ["O", 0.3554, 0.3728, 0.9739], ["Hf", 0.6505, 0.9099, 0.8909], ["O", 0.9944, 0.9916, 0.6085], ["O", 0.3023, 0.2444, 0.8893], ["O", 0.4558, 0.4668, 0.8929], ["O", 0.0396, 0.2716, 0.8624], ["O", 0.2348, 0.5511, 0.9498], ["O", 0.7568, 0.8428, 0.7652], ["O", 0.627, 0.0962, 0.8756], ["Hf", 0.6393, 0.7264, 0.794], ["O", 0.7736, 0.9653, 0.6951], ["O", 0.5154, 0.8777, 0.9331], ["Hf", 0.8583, 0.7111, 0.8825], ["O", 0.5582, 0.2737, 0.5938], ["O", 0.1807, 0.4304, 0.7009], ["O", 0.6586, 0.7704, 0.6754], ["O", 0.5143, 0.8564, 0.606], ["O", 0.3447, 0.2943, 0.66], ["O", 0.4086, 0.6755, 0.6774], ["O", 0.0706, 0.2718, 0.9454], ["Hf", 0.8719, 0.5387, 0.7784], ["Hf", 0.0936, 0.7425, 0.7849], ["O", 0.0311, 0.7642, 0.8592], ["O", 0.6414, 0.2737, 0.7021], ["O", 0.132, 0.0667, 0.8378], ["O", 0.7046, 0.4883, 0.9387], ["O", 0.8641, 0.8504, 0.9777], ["O", 0.53, 0.2265, 0.938], ["O", 0.533, 0.8608, 0.522], ["O", 0.723, 0.027, 0.9468], ["O", 0.0253, 0.4518, 0.6354], ["O", 0.6728, 0.1962, 0.5151], ["O", 0.5022, 0.6551, 0.9591], ["O", 0.856, 0.3641, 0.4955], ["O", 0.9775, 0.8715, 0.6762], ["O", 0.9287, 0.1738, 0.5604], ["Hf", 0.9054, 0.0528, 0.6635], ["Hf", 0.4931, 0.238, 0.5309], ["O", 0.262, 0.7623, 0.8934], ["Hf", 0.3336, 0.0471, 0.7033], ["O", 0.2162, 0.9743, 0.5885], ["O", 0.544, 0.4237, 0.5266], ["O", 0.9953, 0.2774, 0.7786], ["Hf", 0.1113, 0.1348, 0.77], ["O", 0.7452, 0.8734, 0.5971], ["O", 0.9364, 0.463, 0.7227], ["O", 0.9371, 0.2375, 0.6683]]}, "definitions": "The barrier for holes is the channel's valence edge less the insulator's, and that for electrons is the insulator's conduction edge less the channel's. By our own rule, the glass's valence edge passes over one filled level for every 20 anions, which in oxides usually puts it 0.2 to 0.7 eV under the highest, and with nitrogen can put it further. Its conduction edge passes over up to as many empty levels that are spread over fewer than ten atoms.", "run_times": ["r²SCAN and HSE06 on the channel's crystal in our DFT code (8 atoms): 41 s on 16 vCPUs (AMD EPYC).", "melt, quench and vibrations of the glass with PET-MAD, 6 runs (106 atoms): 2,211 to 2,326 s each on 4 vCPUs (AMD EPYC).", "r²SCAN relaxation of the glass in our DFT code, 6 runs (106 atoms): 157 to 809 s each on 16 vCPUs (AMD EPYC, Intel Xeon).", "levels of the glass in our DFT code, once with HSE06 and twice with dielectric-dependent PBE0, 6 runs (106 atoms): 526 to 819 s each on 16 vCPUs (AMD EPYC, Intel Xeon).", "melt and quench of the insulator on the channel with PET-MAD, 10 runs (227 atoms): 1,003 to 1,336 s each on 16 vCPUs (AMD EPYC).", "r²SCAN relaxation of the stack in our DFT code, 10 runs (227 atoms): 254 to 584 s each on 16 vCPUs (Intel Xeon)."]}